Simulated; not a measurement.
{"formula": "MnCo6P4", "space_group": "P-6m2", "property": "magnetic moments under pressure", "method": {"name": "r²SCAN, from cells of slightly less and more volume with the shape and atoms relaxed, at 0 K", "program": "dft", "known_error": "In our tests of r²SCAN on three strongly magnetic metals, the net moment's fall with pressure was within 12% of the measured one in two of them, but three times too small in YFe₂, and in 29 crystals whose d ln m/d ln V was 1 or more, another meta-GGA found no magnetic order in half, and typically differed by a factor of two in the rest."}, "notes": ["The remaining notes are on the crystal's structure and ground state.", "r²SCAN puts the magnetic metals Cr, Fe and Co too low in energy beside many of their compounds, so one that has been made can seem unstable, most of all where that element is among its competing phases.", "r²SCAN can give a metal moments that are too large, or that the real one lacks, and can choose the wrong order."], "caution": "The crystal's structure or ground state is in some doubt; see the notes after the results.", "structure": {"cell": {"a": 6.488, "c": 3.321}, "sites": [["Mn", "1a", 0, 0, 0], ["Co", "3j", 0.5358, 0.4642, 0], ["Co", "3k", 0.1979, 0.8021, 0.5], ["P", "1c", "1/3", "2/3", 0], ["P", "3k", 0.8165, 0.1835, 0.5]], "relaxed_in": "r²SCAN", "starting_structure": "a calculated one from the Alexandria database"}, "values": {"log_moment_slope_with_log_volume": 1.54, "hydrostatic_bulk_modulus_GPa": 217}, "ground_state": {"method": "r²SCAN", "program": "dft", "energy_above_hull_meV_per_atom": 8, "magnetic_order": "antiferromagnetic"}, "notes_on_the_results": {"notes": ["With 2% less and more volume (steps of 0.02 in ln V), and the shape and atoms relaxed, in the same magnetic order, the pressure changes by +4.56 and −4.13 GPa, which is a bulk modulus of 217 GPa. Each 1% of volume changes a by 0.31% and c by 0.37%.", "The integral of the spin density's size, which is 0.60 μB per atom, changes by −2.96% when squeezed and by +3.19% when stretched, so d ln m/d ln V is 1.54.", "The remaining notes are on the crystal's structure and ground state.", "A non-collinear magnetic order, of which none was calculated, is likely to be lower."]}, "run_times": {"this_property": ["r²SCAN relaxation in a fixed cell, 6 runs (22 atoms, 432 k-points, spin-polarised): from 76 s (2 steps) to 2.9 min (3 steps) on 16 vCPUs (AMD EPYC), summing to 11 min."]}}